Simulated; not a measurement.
{"property": "nucleation of a metal on a surface: a small cluster, flat against heaped", "metal": "W", "atoms": 5, "substrate": "bare monoclinic WO₃(001)", "series": ["W clusters on bare monoclinic WO₃(001), by the number of atoms", "Clusters of 5 atoms on bare monoclinic WO₃(001), by the metal", "Clusters of 5 W atoms, by the substrate"], "slab": "The slab was cut from the bulk crystal, with 4 layers of octahedra, of which the lowest 2 are held. Half of the outer W keep their upright O. Its back is bare and relaxed. Its cell has 128 atoms. The crystal's relaxed lattice is up to 2.5% from the measured one (Acta Cryst. B 25, 1420), and the slab's W planes lie 3 to 4% further apart than in that relaxed crystal. A metal can give electrons to this oxide's low empty band. Its energies would then depend more on the cell, the k-mesh and any self-trapping, which weren't tested here.", "method": "Plane-wave PAW DFT, with a dipole correction, a 2×2 k-mesh and 0.03 eV of Gaussian smearing, from which the energies are extrapolated to none. r²SCAN+rVV10 (cutoff 570 eV) chose the structures. PBEsol (510 eV) and rev-vdW-DF2 (510 eV) relaxed those again wherever they give a value, with no wider search. All are on r²SCAN+rVV10's lattice. In the DFT code each final energy had a search for lower electronic states with collinear spins, which doesn't try every magnetic order. There is no spin–orbit, zero-point or thermal term, and no vibrations were calculated. The free atom is in each method's lowest state, which needn't be the real atom's.", "search": "The learned potentials PET-MAD-S v1.6.0 and PET-OMat-S v1.0.0 (with D3) and a third one relaxed 610 random, grown and altered starts, some of them as deep as the lone adatom, and any that split or came within 4.3 Å of its periodic image was dropped. r²SCAN+rVV10 at 450 eV on a 1×1 k-mesh shifted off Γ began to relax 37 of their low structures, and went on with 9, of which 3 had the full settings. A potential also chose some of the relaxations' steps, but every structure here ends on DFT's own forces (at most 0.06 eV/Å, or 0.08 in the other relaxed methods).", "definitions": "A cluster is heaped if an atom sits on top of others, or stands over 1.2 Å above one and clearly further from the slab, so an upright one counts. Any other is called flat, and can be tilted, puckered or even three-dimensional. Either may be a saddle. One under which a bond of the slab has parted counts apart, as reacted. Reactions, alloying and defects weren't searched for. But for their difference, the energies are of the lower of flat and heaped, and a positive binding is a gain.", "known_errors": "This method missed our own marks against measurements. In r²SCAN+rVV10, dimers' binding on metals had a median error of 47% (0.09 eV; always guessing the measured median gives 34%), too strong in 6 of 14, with the right sign in 10 of 11 changes over 0.1 eV. Lone atoms' binding, nearly all on metals, had a median error of 26% (0.53 eV; always guessing the measured median gives 15%), too strong in 21 of 26, with the right sign in 48 of 62 changes over 0.1 eV. Whether the flat cluster of six is the lower gave the observed wetting in 50 of 59 pairs, and wrongly said 'wets' in 9 and 'does not wet' in 0, while guessing that metals alone are wetted gets 50. No nitride, silica or passivated face was among these. A search of twice the effort from another seed, on 25 random pairs of this sort, ended over 0.1 eV lower for 8 of 129 structures and as much higher for 1 (by at most 1.2 eV, or 11% of that one's binding against free atoms). It found 6 forms that the first hadn't, and missed 3. With a denser mesh (and a metal one layer thicker) or a wider sheet, the binding per atom of 12 clusters of four against free atoms moved by at most 0.09 eV (2%). Heaped less flat moved by at most 0.11 eV (10% of its mean size), but for one case whose new search missed the lowest heap, by 2.0 eV.", "doubts": ["Some of these results are doubtful; see the notes after them."], "note": "Its flat form's atoms differ in height by 1.5 Å, so that form isn't a level layer.", "energies_eV": {"heaped less flat, for the whole cluster (positive if flat is lower)": {"r²SCAN+rVV10": -1.75, "PBEsol": -1.82, "rev-vdW-DF2": -1.93}, "binding per atom, against lone adatoms": {"r²SCAN+rVV10": -0.41, "PBEsol": -0.47, "rev-vdW-DF2": -0.17}, "binding of the last atom, against a lone adatom": {"r²SCAN+rVV10": -0.04, "PBEsol": -0.29, "rev-vdW-DF2": 0.22}, "energy per atom over the bulk metal": {"r²SCAN+rVV10": 2.24, "PBEsol": 2.07, "rev-vdW-DF2": 2.04}, "binding per atom, against free atoms": {"r²SCAN+rVV10": 6.11, "PBEsol": 7.07, "rev-vdW-DF2": 6.69}, "binding against two clusters, of 3 and 2 atoms": {"r²SCAN+rVV10": 0.8, "PBEsol": -0.02, "rev-vdW-DF2": 0.9}}, "agreement_on_the_sign": {"heaped less flat, for the whole cluster (positive if flat is lower)": "all 3 methods agree", "binding per atom, against lone adatoms": "all 3 methods agree"}, "structures_in_r²SCAN+rVV10": {"surface_cell_ang": [[10.42, 0.0], [-0.04, 10.42]], "flat": {"shape": "three-dimensional", "raised_atoms": 0, "distances_between_neighbours_ang": [2.37, 2.42, 2.44, 2.58, 2.64, 2.73, 2.84], "each_atom's_nearest_in_the_slab_ang": ["O 2.01", "O 2.12, O 2.20", "O 1.97", "O 1.97, O 1.97", "O 1.94, O 2.03, O 2.14, O 2.19"], "heights_over_the_clean_slab's_highest_atom_but_H_ang": [0.1, 0.15, 0.68, -0.55, -0.86], "largest_move_of_a_slab_atom_but_H_ang": 1.08, "bader_charge_e": 4.15, "atoms'_Hirshfeld_moments_muB": [0.9, -0.8, 0.1, 0.0, 0.0], "moment_of_the_cell_muB": 0.7, "work_function_eV": 4.55, "binding_within_the_cluster_lifted_off_and_frozen_eV": 15.38, "binding_of_that_frozen_cluster_to_the_slab_eV": 13.44, "distance_to_its_periodic_image_ang": 6.0, "atoms_from_its_middle_ang": ["W -1.44 1.32 0.20", "W -1.27 -1.12 0.25", "W 0.82 -0.11 0.78", "W 0.74 2.15 -0.46", "W 1.14 -2.24 -0.76"], "nearest_slab_atoms_ang": ["O 0.68 -1.68 -2.56", "O 1.28 4.04 -0.35", "O 2.46 -0.94 0.08", "O 0.48 1.22 -2.18", "O -2.27 1.43 -1.63", "O -1.86 -1.27 -1.78", "O 0.28 -4.02 -1.59", "O 2.71 -3.64 -1.37", "O -3.27 -0.26 -0.04", "W 1.91 -0.15 -1.88", "O 3.04 1.42 -1.39", "W -0.97 2.64 -2.49", "W -1.03 -2.84 -2.33", "O 0.42 3.89 -2.69", "O 3.37 -1.29 -2.33", "W -3.56 -0.18 -1.88", "W 1.69 5.04 -1.93"]}, "heaped": {"shape": "three-dimensional", "raised_atoms": 1, "distances_between_neighbours_ang": [2.41, 2.48, 2.48, 2.48, 2.51, 2.53, 2.53, 2.56, 3.03], "each_atom's_nearest_in_the_slab_ang": ["O 2.01, O 2.19", "O 1.99, O 2.04", "O 1.84", "O 4.09", "O 2.00, O 2.01"], "heights_over_the_clean_slab's_highest_atom_but_H_ang": [0.28, 0.29, 1.12, 2.18, 0.2], "largest_move_of_a_slab_atom_but_H_ang": 0.62, "bader_charge_e": 3.14, "atoms'_Hirshfeld_moments_muB": [0.2, 0.2, 0.3, 0.2, 0.1], "moment_of_the_cell_muB": 2.0, "work_function_eV": 3.68, "binding_within_the_cluster_lifted_off_and_frozen_eV": 18.28, "binding_of_that_frozen_cluster_to_the_slab_eV": 12.28, "distance_to_its_periodic_image_ang": 7.9, "atoms_from_its_middle_ang": ["W 1.12 1.02 -0.54", "W -0.92 -1.23 -0.53", "W 1.41 -1.32 0.31", "W -0.20 0.33 1.37", "W -1.41 1.20 -0.61"], "nearest_slab_atoms_ang": ["O 2.27 -2.28 -1.00", "O -2.32 -2.59 -0.93", "O -1.46 1.18 -2.62", "O 2.55 2.39 -0.85", "O -2.82 2.57 -1.03", "O -0.94 -1.40 -2.56", "O 1.14 1.49 -2.68", "W -2.66 2.80 -2.86", "W 0.06 0.06 -3.28", "W -2.62 -2.60 -2.76", "W 2.73 2.74 -2.64", "O -1.11 3.90 -2.60"]}}, "lone_adatom": {"binding_against_the_free_atom_eV": {"r²SCAN+rVV10": 6.52, "PBEsol": 7.53, "rev-vdW-DF2": 6.86}, "in_r²SCAN+rVV10": {"each_atom's_nearest_in_the_slab_ang": ["O 1.94, O 1.95, O 1.96, O 2.02, O 2.02"], "heights_over_the_clean_slab's_highest_atom_but_H_ang": [-1.2], "largest_move_of_a_slab_atom_but_H_ang": 0.62, "bader_charge_e": 2.19, "atoms'_Hirshfeld_moments_muB": [0.8], "moment_of_the_cell_muB": 1.5, "work_function_eV": 5.35}}, "free_atom's_unpaired_electrons": {"r²SCAN+rVV10": 6.0, "PBEsol": 6.0, "rev-vdW-DF2": 6.0, "HSE06+D3(BJ)": 6.0}, "bulk_metal_cohesive_energy_eV": {"r²SCAN+rVV10": 8.35, "PBEsol": 9.14, "rev-vdW-DF2": 8.73}, "clean_slab_in_r²SCAN+rVV10": {"band_edges_from_the_vacuum_on_a_2x2_mesh_through_Gamma_eV": [-8.25, -6.91]}, "other_runs": "Those of the lone adatom, the clean slab and the other references are in this pair's record of two atoms, and each smaller cluster's in its own.", "notes_on_the_results": {"doubts": ["Under the lone adatom, a slab atom over 4.5 Å away moved by 0.5 Å, so its energy may include a change of the surface itself.", "The lone adatom lies 1.2 Å below the slab's highest atom but H, and so in the surface or a hollow of it.", "Under the flat cluster of 4, a slab atom over 4.5 Å away moved by 0.5 Å, so its energy may include a change of the surface itself.", "An atom of the flat cluster of 4 lies 0.7 Å below the slab's highest atom but H, and so in the surface or a hollow of it.", "An atom of the heaped cluster of 4 lies 0.6 Å below the slab's highest atom but H, and so in the surface or a hollow of it.", "An atom of the flat cluster lies 0.9 Å below the slab's highest atom but H, and so in the surface or a hollow of it.", "Under the heaped cluster, a slab atom over 4.5 Å away moved by 0.6 Å, so its energy may include a change of the surface itself.", "In r²SCAN+rVV10 the lone adatom has sunk into the surface, while 2 of the 5 atoms of the cluster that the energies use lie over 1.5 Å higher. So its bindings against lone adatoms include the cost of bringing those up, and don't say how atoms bind when they meet on top of the surface.", "The lowest clusters of 2 and 3 lie at another depth than this size's, by over 1.5 Å. So a binding that counts from such a one includes a change of place, and can be large and of either sign.", "With 1, 2, 3 and 4 W a reacted structure lies lower in r²SCAN+rVV10, so the intact ones that the energies use are only metastable.", "The program questioned the state or energy of the lone adatom in HSE06+D3(BJ) (dispersion_reference_change), the flat cluster of 4 in HSE06+D3(BJ) (dispersion_reference_change, lost_charge_order), the heaped cluster of 4 in HSE06+D3(BJ) (dispersion_reference_change, excitonic_instability) and the clean slab in HSE06+D3(BJ) (dispersion_reference_change)."]}, "run_times": ["relaxations with a learned potential, and not DFT, 5 runs (133 atoms): 2 to 43 s each on one shared H100.", "search for a cluster's structures on the learned potential PET-MAD-S v1.6.0 (133 atoms): 1,198 s on 8 vCPUs (AMD EPYC).", "search for a cluster's structures on the learned potential PET-OMat-S v1.0.0 (133 atoms): 1,374 s on 8 vCPUs (AMD EPYC).", "r²SCAN+rVV10 points of a first look at a cluster, in the DFT code, 11 runs (133 atoms): 447 to 906 s each on 8 vCPUs (AMD EPYC, AMD EPYC 9755, Intel Xeon).", "r²SCAN+rVV10 points of a first look at a cluster (first steps chosen on PET-MAD-S v1.6.0, corrected to them), in the DFT code, 7 runs (133 atoms): 474 to 1,302 s each on 8 vCPUs (AMD EPYC, AMD EPYC 9755).", "r²SCAN+rVV10 points of a first look at a cluster (first steps chosen on PET-OMat-S v1.0.0, corrected to them), in the DFT code, 9 runs (133 atoms): 539 to 1,355 s each on 8 vCPUs (AMD EPYC, AMD EPYC 9755, Intel Xeon).", "r²SCAN+rVV10 points that relax a cluster, in the DFT code, 6 runs (133 atoms): 728 to 2,820 s each on 8 vCPUs (AMD EPYC, Intel Xeon).", "r²SCAN+rVV10 points that relax a cluster (first steps chosen on PET-MAD-S v1.6.0, corrected to them), in the DFT code, 2 runs (133 atoms): 910 to 1,443 s each on 8 vCPUs (AMD EPYC, Intel Xeon).", "r²SCAN+rVV10 points that relax a cluster (first steps chosen on PET-OMat-S v1.0.0, corrected to them), in the DFT code (133 atoms): 4,483 s on 8 vCPUs (Intel Xeon).", "r²SCAN+rVV10 points that relax a cluster, with the search for lower states, in the DFT code, 3 runs (133 atoms): 2,865 to 6,258 s each on 16 vCPUs (AMD EPYC, Intel Xeon).", "search for a cluster's structures at the lone adatom's depth, on the learned potential PET-MAD-S v1.6.0, 2 runs (133 atoms): 318 to 374 s each on 16 vCPUs (AMD EPYC, Intel Xeon).", "search for a cluster's structures at the lone adatom's depth, on the learned potential PET-OMat-S v1.0.0, 2 runs (133 atoms): 341 to 373 s each on 16 vCPUs (AMD EPYC).", "r²SCAN+rVV10 points of a first look at a cluster (first steps chosen on PET-MAD-S v1.6.0, corrected to them), in the DFT code, 5 runs (133 atoms): 30 to 65 s each on one H100.", "r²SCAN+rVV10 points of a first look at a cluster (first steps chosen on PET-OMat-S v1.0.0, corrected to them), in the DFT code, 5 runs (133 atoms): 28 to 51 s each on one H100.", "PBEsol points that relax a cluster, with the search for lower states, in the DFT code, 2 runs (133 atoms): 1,452 to 1,766 s each on 16 vCPUs (AMD EPYC, Intel Xeon).", "rev-vdW-DF2 points that relax a cluster, with the search for lower states, in the DFT code, 2 runs (133 atoms): 2,368 to 2,467 s each on 16 vCPUs (Intel Xeon).", "r²SCAN+rVV10 single points of a cluster lifted off its slab, with the search for lower states, in the DFT code, 2 runs (5 atoms): 492 to 525 s each on 8 vCPUs (AMD EPYC, AMD EPYC 9755)."]}